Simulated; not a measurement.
{"material": "amorphous SiO₂/largely crystalline HfO₂ with an oxide layer of 75% Nb and 25% Ca", "family": "dipole layers between amorphous silica and largely crystalline hafnia", "design": {"dopant": "Ca", "codopant": "Nb", "share": 75}, "added_cations_1e14_per_cm2": {"Ca": 1.81, "Nb": 5.44}, "method": "Learned potentials made this structure. NEP89 quenched the two films, and PET-MAD relaxed them, and then, with every mass set to 25 u, melted the middle of the stack at 5000 K, held it at 3200 K for 4.5 ps, cooled it to 1400 K in 9 ps and then to 100 K, and relaxed it. r²SCAN at 500 eV (PAW, Γ point, dipole correction) then relaxed it for up to 12 steps, towards 0.12 eV/Å. Atoms tagged 0 stayed where the potentials put them, and those tagged 2 moved as one body. The undoped stacks' and crystalline oxides' values were calculated beforehand in the DFT code, with the same PAW files. A threshold shift is the vacuum step of a blank, which is the same stack with a layer of HfO₂, less this stack's.", "check_against_measurements": "This method missed its check: for six elements, differences between mean shifts were 0.32 V off, where 0.25 was allowed and predicting no change gives 0.44. That supports a large change's direction, and not its size. The other quantities are unchecked. No measured shift was compared for Ca. No measured shift was compared for Nb.", "limits": "There is no silicon channel, gate metal or fixed charge, and the layer was put at the interface by hand. The potentials have no explicit long-range electrostatics. PET-MAD's energies favour large dipoles more than r²SCAN's do, so it probably exaggerates differences between layers. The slab's free faces can set its gap. The melt's height is fixed by an assumed volume for each oxide, which the added thickness mostly repeats.", "note": "This is one small glass. Its step scatters from glass to glass by 0.6 to 1.2 V, depending on the layer, so only the mean of many is a prediction. A state's shares are as the DFT code divides it among the atoms, and another division would give other shares.", "zero_of_the_shifts": "The blank only adds HfO₂ to HfO₂, which should shift nothing, yet its vacuum step lies 0.26 ± 0.05 V from that of the stack with no layer, for an unknown cause. So the zero of these shifts is unsure by about that much, and those from the blank were mostly more negative than the measured ones.", "threshold_shift_of_all_cells_V": {"mean": -0.289, "standard_error": 0.073, "cells": 126, "mean_from_the_stack_with_no_layer": -0.029}, "r2SCAN": {"vacuum_step_hafnia_less_silica_eV": -1.552, "slab_gap_eV": 3.16, "highest_filled_state_shares": {"O": 0.93, "Si": 0.04, "Hf": 0.0, "Nb": 0.01, "Ca": 0.02}, "lowest_empty_state_shares": {"O": 0.35, "Si": 0.0, "Hf": 0.05, "Nb": 0.6, "Ca": 0.0}, "threshold_shift_V": 0.262, "largest_force_left_eV_per_angstrom": 0.094, "dopants": {"Ca": {"effective_coordination_number": 4.45, "oxygen_bond_angstrom": 2.33, "share_of_its_oxygens_on_Si": 0.18, "share_of_its_oxygens_on_Hf": 0.45}, "Nb": {"effective_coordination_number": 4.16, "oxygen_bond_angstrom": 1.878, "share_of_its_oxygens_on_Si": 0.13, "share_of_its_oxygens_on_Hf": 0.52}}, "Si_O_Si_bridges": 46, "oxygens_on_one_Si": 4, "O_O_bonds": 0}, "structure_from_the_learned_potentials": {"cell_angstrom": [10.5, 10.5, 29.0], "elements": "O O O Si O Si Si Si Si O O O Si O O Si O O Si O Si O O Si O Si O Si O Si O O O O O Si O O Si O Si O O O O O O Si O O O O O O O Si O Si Si Si Si O Si O O O O O Si O O O O Hf O Hf Hf O O O O O O O O O Hf Hf O O O Hf O Hf O O O O Hf O Hf O O O Hf O Hf Hf O O O O Hf Hf Hf O Hf Hf O Hf O O O Hf Hf Hf O O O Hf O Hf O O O O O O O O Hf O O O O O Nb O O O Nb Ca O O O O O Nb O O Nb O Ca O O O O Nb Nb", "tags": "1010011110010111110000110000100011111101010100100001000111101011010101002212212212222111212111222221221121112122122111121111221212211121211112221111111111111111111111111", "positions_angstrom": [[3.131, 5.628, 9.705], [8.64, 5.703, 7.302], [2.135, 9.774, 8.921], [5.654, 4.928, 6.493], [6.681, 10.021, 8.602], [5.351, 0.336, 8.352], [0.793, 4.088, 11.857], [4.143, 6.674, 10.373], [1.792, 4.941, 9.035], [6.353, 4.644, 7.939], [8.553, 8.902, 7.184], [0.712, 2.469, 12.013], [1.719, 0.686, 8.284], [8.35, 1.029, 11.697], [7.849, 6.127, 11.548], [9.363, 10.34, 11.2], [4.712, 0.723, 9.789], [0.458, 0.069, 11.384], [2.967, 1.622, 5.714], [2.766, 3.223, 5.403], [8.082, 9.222, 8.682], [2.188, 3.916, 7.772], [7.742, 7.836, 9.486], [1.433, 1.349, 11.144], [8.873, 7.211, 5.155], [7.969, 4.474, 8.149], [9.904, 9.843, 5.143], [2.728, 4.519, 6.357], [9.738, 4.541, 12.07], [0.227, 0.651, 5.684], [0.451, 7.987, 6.525], [4.494, 1.259, 5.221], [7.5, 2.416, 13.852], [9.12, 10.035, 9.62], [8.545, 4.508, 9.62], [3.352, 8.823, 8.469], [1.427, 1.64, 9.538], [5.689, 6.25, 10.134], [8.563, 2.838, 5.761], [2.984, 1.303, 11.641], [8.208, 5.837, 5.732], [7.302, 3.489, 11.563], [2.876, 1.287, 7.308], [5.7, 1.483, 12.099], [8.455, 3.114, 7.375], [5.592, 3.574, 5.627], [10.316, 1.936, 15.74], [9.53, 8.482, 5.971], [0.432, 0.506, 7.3], [6.58, 5.996, 5.684], [1.726, 0.815, 5.022], [4.041, 8.174, 9.756], [4.114, 5.325, 6.618], [0.811, 6.047, 8.311], [7.326, 1.817, 5.346], [6.937, 7.139, 10.699], [4.328, 9.749, 12.113], [4.464, 0.69, 11.397], [4.904, 8.302, 12.489], [1.43, 6.865, 7.059], [7.222, 2.053, 12.296], [1.761, 5.754, 5.908], [8.386, 4.641, 11.227], [1.016, 4.281, 10.24], [8.563, 4.352, 5.076], [4.006, 7.026, 11.976], [5.712, 1.647, 7.46], [4.41, 9.709, 7.631], [5.797, 2.002, 5.889], [1.878, 4.684, 12.809], [2.737, 7.598, 7.689], [9.898, 2.016, 5.38], [8.071, 3.046, 22.164], [9.545, 10.045, 23.549], [4.752, 5.638, 15.527], [9.546, 3.046, 23.549], [1.707, 8.295, 22.446], [6.413, 8.169, 16.666], [0.34, 4.794, 23.917], [2.82, 6.545, 22.161], [9.319, 7.45, 14.993], [5.541, 6.547, 21.967], [8.399, 1.297, 23.978], [3.148, 4.796, 23.975], [8.069, 6.549, 22.165], [5.044, 2.724, 15.349], [5.256, 3.042, 19.904], [2.77, 8.317, 18.448], [0.34, 8.296, 23.92], [10.304, 10.118, 14.698], [5.54, 10.046, 21.968], [5.358, 10.083, 19.85], [4.087, 4.741, 20.149], [10.462, 6.64, 19.736], [0.294, 3.045, 21.961], [5.588, 1.295, 23.924], [2.822, 3.046, 22.161], [8.4, 8.298, 23.978], [4.294, 3.044, 23.551], [3.831, 3.017, 18.353], [6.958, 1.297, 22.453], [3.147, 1.296, 23.974], [6.649, 4.784, 20.316], [3.475, 8.298, 16.513], [6.959, 4.796, 22.451], [0.654, 8.638, 16.617], [5.161, 6.465, 19.916], [0.057, 10.11, 19.86], [0.291, 10.044, 21.962], [9.34, 4.873, 19.954], [0.292, 6.546, 21.962], [8.401, 4.798, 23.977], [7.628, 8.083, 18.44], [6.956, 8.297, 22.454], [1.71, 4.794, 22.446], [1.448, 1.296, 20.327], [2.677, 4.729, 18.568], [2.766, 1.278, 18.664], [10.019, 4.927, 16.119], [4.291, 10.045, 23.552], [6.898, 10.075, 18.398], [9.253, 3.119, 18.111], [1.394, 4.849, 20.222], [7.818, 4.801, 18.449], [1.708, 1.296, 22.445], [9.545, 6.546, 23.549], [9.337, 8.482, 19.68], [5.589, 4.795, 23.922], [6.498, 6.388, 18.422], [4.292, 6.544, 23.552], [5.544, 3.045, 21.967], [7.932, 1.38, 18.562], [6.652, 8.237, 20.243], [1.52, 10.031, 18.481], [3.147, 8.296, 23.973], [6.698, 1.269, 20.301], [0.34, 1.296, 23.917], [4.178, 1.264, 20.18], [1.381, 8.204, 20.23], [9.364, 1.336, 20.089], [10.411, 3.115, 19.958], [2.819, 10.046, 22.162], [8.068, 10.047, 22.165], [5.588, 8.296, 23.926], [2.058, 4.144, 16.529], [5.011, 8.224, 14.105], [4.914, 7.378, 15.803], [6.365, 8.212, 11.78], [7.323, 1.432, 16.547], [9.635, 0.192, 17.85], [0.28, 6.772, 16.14], [3.12, 4.448, 14.547], [4.103, 10.214, 18.19], [7.409, 9.768, 14.613], [1.638, 6.473, 15.119], [7.361, 4.492, 16.425], [9.029, 6.6, 18.071], [6.8, 2.942, 15.558], [1.238, 2.95, 18.47], [3.763, 6.432, 18.328], [8.923, 9.045, 14.07], [4.142, 8.34, 19.942], [5.763, 10.363, 16.215], [2.058, 1.037, 16.622], [1.208, 6.484, 18.094], [9.058, 9.058, 12.161], [6.682, 3.033, 18.486], [0.322, 3.379, 16.707], [0.489, 0.06, 16.483]]}, "structure_after_r2SCAN": {"cell_angstrom": [10.5, 10.5, 29.0], "elements": "O O O Si O Si Si Si Si O O O Si O O Si O O Si O Si O O Si O Si O Si O Si O O O O O Si O O Si O Si O O O O O O Si O O O O O O O Si O Si Si Si Si O Si O O O O O Si O O O O Hf O Hf Hf O O O O O O O O O Hf Hf O O O Hf O Hf O O O O Hf O Hf O O O Hf O Hf Hf O O O O Hf Hf Hf O Hf Hf O Hf O O O Hf Hf Hf O O O Hf O Hf O O O O O O O O Hf O O O O O Nb O O O Nb Ca O O O O O Nb O O Nb O Ca O O O O Nb Nb", "tags": "1010011110010111110000110000100011111101010100100001000111101011010101002212212212222111212111222221221121112122122111121111221212211121211112221111111111111111111111111", "positions_angstrom": [[3.136, 5.626, 9.666], [8.64, 5.703, 7.302], [2.179, 9.78, 8.914], [5.654, 4.928, 6.493], [6.681, 10.021, 8.602], [5.347, 0.318, 8.315], [0.825, 4.057, 11.817], [4.147, 6.669, 10.325], [1.794, 4.936, 9.02], [6.353, 4.644, 7.939], [8.553, 8.902, 7.184], [0.681, 2.44, 12.003], [1.719, 0.686, 8.284], [8.336, 0.974, 11.696], [7.885, 6.116, 11.562], [9.346, 10.288, 11.189], [4.641, 0.679, 9.727], [0.437, 0.022, 11.418], [2.967, 1.622, 5.714], [2.766, 3.223, 5.403], [8.082, 9.222, 8.682], [2.188, 3.916, 7.772], [7.697, 7.862, 9.53], [1.399, 1.304, 11.146], [8.873, 7.211, 5.155], [7.969, 4.474, 8.149], [9.904, 9.843, 5.143], [2.728, 4.519, 6.357], [9.795, 4.569, 12.061], [0.227, 0.651, 5.684], [0.451, 7.987, 6.525], [4.494, 1.259, 5.221], [7.331, 2.231, 13.866], [9.134, 10.039, 9.594], [8.537, 4.497, 9.628], [3.384, 8.826, 8.429], [1.384, 1.611, 9.548], [5.695, 6.21, 10.178], [8.563, 2.838, 5.761], [2.954, 1.255, 11.632], [8.208, 5.837, 5.732], [7.384, 3.464, 11.63], [2.876, 1.287, 7.308], [5.685, 1.494, 11.957], [8.455, 3.114, 7.375], [5.592, 3.574, 5.627], [9.855, 1.412, 15.728], [9.53, 8.482, 5.971], [0.432, 0.506, 7.3], [6.58, 5.996, 5.684], [1.726, 0.815, 5.022], [4.139, 8.16, 9.672], [4.114, 5.325, 6.618], [0.811, 6.047, 8.311], [7.326, 1.817, 5.346], [6.932, 7.114, 10.739], [4.367, 9.74, 12.078], [4.438, 0.672, 11.336], [4.818, 8.263, 12.49], [1.43, 6.865, 7.059], [7.204, 1.997, 12.268], [1.761, 5.754, 5.908], [8.427, 4.631, 11.238], [1.025, 4.244, 10.206], [8.563, 4.352, 5.076], [3.909, 7.05, 11.9], [5.712, 1.647, 7.46], [4.426, 9.701, 7.557], [5.797, 2.002, 5.889], [1.961, 4.592, 12.739], [2.737, 7.598, 7.689], [9.898, 2.016, 5.38], [7.457, 2.533, 22.12], [8.931, 9.532, 23.505], [4.438, 5.253, 15.243], [8.933, 2.532, 23.505], [1.094, 7.782, 22.402], [6.073, 7.673, 16.532], [-0.273, 4.28, 23.873], [2.207, 6.032, 22.117], [8.928, 7.032, 14.836], [4.928, 6.034, 21.924], [7.786, 0.783, 23.934], [2.535, 4.282, 23.932], [7.455, 6.035, 22.121], [4.656, 2.302, 15.134], [4.701, 2.533, 19.858], [2.208, 7.8, 18.311], [-0.274, 7.782, 23.876], [10.021, 9.581, 14.667], [4.927, 9.532, 21.924], [4.789, 9.572, 19.782], [3.512, 4.222, 20.111], [9.896, 6.123, 19.685], [-0.32, 2.531, 21.917], [4.975, 0.781, 23.88], [2.209, 2.532, 22.117], [7.786, 7.784, 23.934], [3.681, 2.531, 23.507], [3.301, 2.506, 18.305], [6.344, 0.783, 22.409], [2.534, 0.783, 23.93], [6.058, 4.286, 20.272], [3.126, 7.733, 16.467], [6.346, 4.283, 22.407], [0.328, 8.087, 16.659], [4.557, 5.975, 19.866], [-0.508, 9.598, 19.814], [-0.322, 9.531, 21.918], [8.769, 4.354, 19.935], [-0.322, 6.032, 21.918], [7.787, 4.284, 23.933], [7.079, 7.586, 18.412], [6.342, 7.783, 22.41], [1.096, 4.28, 22.402], [0.863, 0.81, 20.29], [2.107, 4.207, 18.544], [2.242, 0.774, 18.643], [9.509, 4.436, 16.005], [3.678, 9.531, 23.508], [6.352, 9.58, 18.318], [8.726, 2.639, 18.054], [0.814, 4.315, 20.192], [7.254, 4.321, 18.454], [1.095, 0.782, 22.401], [8.931, 6.032, 23.505], [8.763, 7.982, 19.643], [4.975, 4.281, 23.878], [5.91, 5.916, 18.382], [3.678, 6.03, 23.508], [4.93, 2.531, 21.923], [7.39, 0.869, 18.511], [6.06, 7.75, 20.202], [0.995, 9.554, 18.483], [2.533, 7.782, 23.93], [6.124, 0.752, 20.247], [-0.274, 0.783, 23.873], [3.608, 0.752, 20.158], [0.792, 7.678, 20.167], [8.791, 0.827, 20.033], [9.864, 2.595, 19.904], [2.206, 9.532, 22.118], [7.455, 9.533, 22.121], [4.974, 7.782, 23.883], [1.547, 3.608, 16.48], [4.729, 8.151, 14.111], [4.568, 6.97, 15.627], [6.34, 8.089, 11.923], [6.854, 1.003, 16.475], [9.121, -0.342, 17.796], [-0.222, 6.262, 16.038], [2.823, 3.862, 14.576], [3.562, 9.728, 18.13], [7.165, 9.451, 14.499], [1.183, 5.955, 15.11], [6.835, 4.063, 16.433], [8.461, 6.087, 18.048], [6.393, 2.538, 15.498], [0.7, 2.425, 18.414], [3.153, 5.908, 18.314], [8.616, 8.651, 13.9], [3.55, 7.846, 19.849], [5.409, 9.882, 16.034], [1.618, 0.466, 16.57], [0.619, 5.884, 18.044], [8.983, 8.953, 12.042], [6.156, 2.524, 18.462], [-0.216, 2.89, 16.652], [0.057, -0.482, 16.483]]}, "run_times": ["melt and quench of 2 cells with the learned potential PET-MAD, 64 runs (169 atoms): 3,051 to 6,367 s each on 4 vCPUs (AMD EPYC).", "r²SCAN relaxation, 128 runs (169 atoms): 98 to 828 s each on 16 vCPUs (AMD EPYC, Intel Xeon).", "HSE06 single point, 3 runs (169 atoms): 492 to 898 s each on 16 vCPUs (AMD EPYC, Intel Xeon)."]}